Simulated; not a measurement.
{"formula": "TaCoAs", "space_group": "P-62m", "property": "Bader charges", "method": {"name": "r²SCAN, with Bader's analysis of the density", "program": "our DFT code", "known_error": "In our tests on over 100 crystals, our DFT code's and VASP's mean charges of an element differed by 0.01 e in the median, and by about 0.3 e at most, in perchlorates, where our DFT code's match a calculation with all the electrons."}, "notes": ["Sites are numbered by element in the order of the structure's list, and are given only where an element's atoms differ by 0.05 e or more.", "A Bader charge is not an oxidation state: in a salt it's usually smaller, and in an alloy it also counts how the atoms share the space.", "Our own script averages the atoms' charges, and gives any maximum of the density on a bond between two like atoms of a non-metal or metalloid to those atoms.", "Electrons between the atoms, as in an electride, count as an atom's unless the density has a maximum there.", "The values leave out spin–orbit coupling.", "The remaining notes are on the crystal's structure and ground state.", "r²SCAN puts the magnetic metals Cr, Fe and Co too low in energy beside many of their compounds, so one that has been made can seem unstable, most of all where that element is among its competing phases."], "caution": "The crystal's structure or ground state is in some doubt; see the notes after the results.", "structure": {"cell": {"a": 6.205, "c": 3.739}, "sites": [["Ta", "3f", 0.4097, 0, 0], ["Co", "3g", 0.739, 0, 0.5], ["As", "1a", 0, 0, 0], ["As", "2d", "1/3", "2/3", 0.5]], "relaxed_in": "r²SCAN", "starting_structure": "a calculated one from the Open Quantum Materials Database"}, "values": {"mean_charges_e": {"Ta": 1.26, "Co": -0.2, "As": -1.06}, "charges_of_unlike_sites_e": {"As1": -0.85, "As2": -1.17}, "mean_basin_volumes_Å3": {"Ta": 13.7, "Co": 11.6, "As": 16.2}}, "ground_state": {"method": "r²SCAN", "program": "our DFT code", "energy_above_hull_meV_per_atom": 146, "magnetic_order": "none"}, "notes_on_the_results": {"notes": ["The remaining notes are on the crystal's structure and ground state.", "Another structure of this formula, one from the Materials Project in space group Pnma, lies 81 meV per atom below the crystal."]}, "run_times": {"this_property": ["Our DFT code, r²SCAN single point with Bader charges (9 atoms, 832 k-points): 54 s on 4 vCPUs (Intel Xeon)."]}}